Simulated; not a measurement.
{"film": "amorphous Ga₂O₃", "defect": "two H in an oxygen vacancy", "method": "Plane-wave PAW DFT in VASP 6.6.1, with the potentials In_d, Ga_d_GW, Zn, O and H, at 450 eV, in a periodic amorphous cell of about 72 metal atoms, made self-consistent at the one k-point (¼, ¼, ¼). Each run begins with a rough one in PBEsol, which in a charged cell gives a BRMIX warning, as it starts from neutral atoms. Every run is a single point at a structure that r²SCAN relaxed in our DFT code, in a cell that a learned potential had quenched. A defect's structure is a minimum from a search about one site. It needn't be the lowest there, nor its charge the stable one. The cell has one defect for about 100 O, and a uniform background cancels any charge. Its O are matched to the perfect film's by the least movement, which also names any vacant site, and a distance from the defect is from the nearest of that site and its H. r²SCAN and LAK are meta-GGAs, and HSE06 is a screened hybrid. A shift is a core electron's binding energy, as XPS sees it, less its element's mean in the perfect cell. An initial-state shift has no hole, and is that of the depth of r²SCAN's 1s level, for the metals too. A shift with the hole comes from the cost in total energy of taking an electron from one atom's O 1s, In 3d, Ga 2p or Zn 2p shell and out of the cell, while the valence electrons relax, without spin, and the atoms and the other core electrons are held. That cost less the 1s level's depth is set against its mean over eight O, or two atoms of that metal, drawn at random from the perfect cell, and the difference is added to the initial-state shift. A defect's cell is aligned with the perfect one on the levels of the half of the atoms that lie furthest from the defect. The atoms described are any hydroxyl's O, the nearest metal to any H on metal and, where electrons are trapped, the nearby metal or pair of metals whose spheres gain most s electrons in r²SCAN. Beside an H, those must also match the metals that hold the electrons in our DFT code. If that leaves no O or no metal, the most changed one is added, which is that within 4 Å whose 1s level the defect moves most, up or down. In, Ga and Zn count as bonded to O within 2.65, 2.35 and 2.5 Å, and to H within 2.45, 2.2 and 2.25, and H to O within 1.3.", "film's_making": "The film is modelled by 8 cubic, periodic and stoichiometric cells of 180 atoms, with no surface and no hydrogen of their own. A learned potential cooled each from a melt, at 10 K/ps from 1,900 to 700 K, at no pressure. r²SCAN relaxed the cells to zero pressure, though a cube keeps a shear stress of about 1 GPa, and aged them: it put a vacancy (neutral, and +2) or a proton at each O, or a hydride beside each metal atom, relaxed, undid that and relaxed again, and kept any form that was over 0.04 eV lower with no O–O or metal–metal bond. A wider search can still find lower ones. A sputtered or ALD film isn't made so, and its structure may differ.", "known_errors": "An initial-state shift can have the wrong sign beside a defect: in our first 450 or so defects, r²SCAN's hole added 0.4 to 1.0 eV at a hydroxyl, and took 0.3 to 1.0 eV from a metal with trapped electrons, 0.2 ± 0.1 from a hydride's metal and 0.1 ± 0.2 from an O beside a vacancy. Beside a charged defect that was alone, with no free carriers, the shifts would be roughly 0.2 eV higher for each positive charge and lower for each negative one, which can be 100% of them, and that isn't added. The few drawn atoms leave the zero of the shifts with a hole unsure by about 0.04 eV, or 8% of a shift of 0.5 eV. In five defects' cells, a cutoff of 600 eV or four k-points moved r²SCAN's shifts by at most 0.01 eV, or 2% of their mean size. Between gases, such shifts were within about 5% of those of PySCF with all electrons, though each metal had only two or three gases. No larger cell was tried, and no second code has repeated a film.", "lab_check": "Against hydroxyls' measured O 1s shifts in eight crystalline hydroxides and oxyhydroxides, r²SCAN's were 14% (0.16 eV) off on average, mostly too small, which passes our bar of 25%. LAK's and HSE06's were 12% off. In amorphous InGaZnO₄, ZnGa₂O₄ and ZnAl₂O₄, seven separations of O 1s from a metal's line, less the same in that metal's own oxide, were 92% (0.23 eV) off in r²SCAN, which misses that bar, though the sources themselves scatter by 0.1 to 0.3 eV. The shifts of metal–metal bonds in GaSe and InSe had the right sign and were 33% too small, but are too few for a test. No shift at a vacancy or a hydride was checked.", "series": "XPS shifts: pairs of H in oxygen vacancies in amorphous Ga₂O₃", "cell": {"name": "cell 8, site 156", "atoms_with_no_defect": "Ga72 O108", "side_Å": 12.96, "film's_density_g/cm³": 5.26}, "charge": "0", "hydrogen_is": "two H on metals", "metals_about_the_vacant_site_in_the_perfect_film": "Ga3", "atoms_within_4_Å_of_the_defect_or_described_below,_by_their_numbers_in_this_cell,_xyz_in_Å": "the vacant site: 0.23 -0.23 0.14; H 179: 0.00 0.00 0.00; H 180: -0.91 -0.26 -2.24; Ga 50: -1.02 -0.11 -3.76; Ga 56: -1.31 0.84 -0.32; Ga 20: 0.92 -1.33 1.90; O 150: 2.06 0.06 1.54; O 95: -2.41 -0.76 -0.38; O 172: 0.09 -2.37 -1.51; O 91: 1.45 0.48 -2.18; O 170: -0.43 -2.51 1.20; Ga 14: 1.58 -1.23 -1.85; O 79: -2.65 0.71 -3.99; Ga 1: -1.37 -2.28 -0.41; O 151: -1.80 1.63 1.28; O 135: -1.83 2.21 -1.44; O 110: 0.60 2.73 0.20; O 84: -1.25 -1.72 -4.65; O 103: 0.25 0.93 -4.65; Ga 68: 1.89 1.91 1.26; O 158: 3.03 -1.41 -0.70; O 161: -0.05 -0.66 3.34; Ga 58: -1.32 0.76 2.89; Ga 32: -3.20 2.04 -2.70; Ga 9: -4.06 -0.86 -1.22; Ga 39: 3.62 -0.14 0.48; O 98: 0.20 2.05 2.75; Ga 21: 1.66 1.59 -3.59; O 163: 3.33 1.65 0.02; O 108: 2.12 -2.67 2.07; Ga 18: -0.71 3.26 1.51; O 126: -4.45 0.72 -2.04; O 137: -3.99 -2.28 -2.34; O 173: -2.59 -0.70 2.75", "atoms": [{"line": "O 1s of atom 91", "is": "the most changed O within 4 Å", "neighbours_(and_how_many_O_each_metal_has)": "Ga at 1.75 Å (4 O), Ga at 1.80 Å (4 O)", "from_the_defect_Å": 2.48, "in_the_perfect_film": "Ga at 1.82 Å (4 O), Ga at 1.90 Å (4 O), Ga at 1.99 Å (5 O)", "moved_from_there_Å": 0.98, "initial-state_shift_in_r²SCAN_eV": -0.96, "of_which_the_change_from_the_perfect_film_eV": -1.41, "shift_with_the_hole_eV": {"r²SCAN": -0.95, "LAK": -0.92, "HSE06": -0.97}}, {"line": "Ga 2p of atom 56", "is": "the nearest metal to an H on metal", "neighbours": "O at 1.85, 1.85 and 1.95 Å; H at 1.59 Å; nearest metal Ga at 3.09 Å", "from_the_defect_Å": 1.59, "in_the_perfect_film": "O at 1.81, 1.84, 1.90 and 1.90 Å; nearest metal Ga at 3.07 Å", "moved_from_there_Å": 0.05, "initial-state_shift_in_r²SCAN_eV": -0.03, "of_which_the_change_from_the_perfect_film_eV": -0.09, "shift_with_the_hole_eV": {"r²SCAN": -0.26, "LAK": -0.27, "HSE06": -0.29}}, {"line": "Ga 2p of atom 50", "is": "the nearest metal to an H on metal", "neighbours": "O at 1.84, 1.86 and 1.87 Å; H at 1.52 Å; nearest metal Ga at 3.18 Å", "from_the_defect_Å": 1.52, "in_the_perfect_film": "O at 1.82, 1.83, 1.84 and 1.90 Å; nearest metal Ga at 2.88 Å", "moved_from_there_Å": 0.35, "initial-state_shift_in_r²SCAN_eV": -0.46, "of_which_the_change_from_the_perfect_film_eV": -0.4, "shift_with_the_hole_eV": {"r²SCAN": -0.62, "LAK": -0.64, "HSE06": -0.65}}], "other_atoms_within_4_Å": {"columns": "the atom (and its neighbours), its distance from the defect in Å, its initial-state shift in r²SCAN, and the change in that from the perfect film, in eV", "rows": ["Ga 20 (4 O, was 5 O) 2.19 0.42 0.43", "O 150 (Ga3) 2.33 0.31 0.49", "O 95 (Ga3) 2.45 0.60 0.00", "O 172 (Ga3) 2.45 0.39 0.10", "O 170 (Ga3) 2.60 0.82 0.53", "Ga 14 (4 O) 2.60 0.08 -0.12", "O 79 (Ga3) 2.65 -0.46 -0.19", "Ga 1 (4 O) 2.66 0.43 0.22", "O 151 (Ga3) 2.74 -0.51 -0.10", "O 135 (Ga3) 2.76 -0.16 0.00", "O 110 (Ga3) 2.80 0.51 0.04", "O 84 (Ga3) 2.83 -0.15 -0.16", "O 103 (Ga3) 2.93 -0.10 0.20", "Ga 68 (5 O) 2.94 -0.05 0.06", "O 158 (Ga3) 3.15 0.00 -0.30", "O 161 (Ga3) 3.24 0.42 0.16", "Ga 58 (5 O) 3.27 -0.02 0.02", "Ga 32 (5 O) 3.28 -0.07 0.14", "Ga 9 (4 O, was 5 O) 3.37 0.26 0.13", "Ga 39 (4 O) 3.41 0.08 -0.04", "O 98 (Ga4) 3.44 -0.12 -0.01", "Ga 21 (4 O, was 5 O) 3.44 -0.47 -0.44", "O 163 (Ga3) 3.63 -0.07 -0.04", "O 108 (Ga3) 3.65 -0.15 0.22", "Ga 18 (5 O) 3.66 0.02 -0.02", "O 126 (Ga3) 3.68 0.24 0.01", "O 137 (Ga3) 3.68 0.14 0.22", "O 173 (Ga3) 3.84 -0.11 0.02"]}, "initial-state_shifts_in_r²SCAN_of_the_cell's_107_O": {"mean_change_from_the_perfect_film_of_the_19_within_4_Å_eV": -0.01, "greatest_eV": {"here": 0.82, "at_the_same_sites_in_the_perfect_film": 0.71}, "number_over_+0.8_eV": {"here": 1, "at_the_same_sites_in_the_perfect_film": 0}}, "mean_seconds_for_one_hole_on_16_vCPUs,_with_the_last_two_starting_from_r²SCAN's_orbitals": {"the start in PBEsol": 327, "r²SCAN": 423, "LAK": 386, "HSE06": 3039}, "run_times": ["r²SCAN ground state, with core levels and field gradients, in VASP, 2 runs (180 to 181 atoms): 622 to 736 s each on 16 vCPUs (AMD EPYC).", "single points with a core hole in r²SCAN, then LAK, then HSE06, in VASP, 3 runs (181 atoms): 3,403 to 5,586 s each on 16 vCPUs (AMD EPYC).", "LAK ground state, with core levels and field gradients, in VASP (181 atoms): 981 s on 16 vCPUs (AMD EPYC).", "HSE06 ground state, with core levels and field gradients, in VASP (181 atoms): 3,355 s on 16 vCPUs (AMD EPYC)."]}